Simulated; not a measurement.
{"formula": "Zr2MoCo", "space_group": "P4/mmm", "property": "relaxed structure and formation energy", "method": {"name": "r²SCAN", "program": "dft", "known_error": "On magnetic metals in our tests, it missed measured formation enthalpies by 0.08 eV per atom and volumes by 2% on average. Its competing phases and elements may have used any of our builds. Put on one zero, their energies agreed within 0.13 meV per atom in nine of ten, but about one magnetic run in fifty ended in another state."}, "notes": ["A learned potential took the relaxation's first steps, and DFT finished it. No distortion of lower symmetry was looked for, except any that an order of spins or orbitals brings, so the crystal may be unstable against one.", "The hull is built from a list of measured and predicted phases of these elements, in the same method. Most of those were relaxed by a learned potential and then loosely by DFT, which in a few left the potential's cell as it was.", "In our tests the cohesive energies of 22 transition metals missed by 0.4 eV per atom on average, and a compound carries its elements' errors in proportion.", "The states at the Fermi level are averaged over about 0.1 eV.", "The formation energy is relative to ω-Zr (lower in r²SCAN than its usual form), bcc Mo and ferromagnetic fcc Co (lower in r²SCAN than its usual form).", "Our list of phases has no other structure of this formula, so none was compared.", "r²SCAN puts the magnetic metals Cr, Fe and Co too low in energy beside many of their compounds, so one that has been made can seem unstable, most of all where that element is among its competing phases. In our tests, the formation energies of CoSb, Co₂P, Zr₂Co, HfCo₂, FeGe, FeSi and Cr₃Si lay about 0.1 to 0.2 eV per atom above measured ones, but those of Pt's alloys with Cr or Fe (CrPt₃, FePt, FePt₃ and Fe₃Pt) lay about as far below.", "r²SCAN can give a metal moments that are too large, or that the real one lacks, and can choose the wrong order."], "values": {"formation_energy_eV_per_atom": -0.116, "energy_above_hull_meV_per_atom": 92, "cohesive_energy_eV_per_atom": 5.55, "band_gap_eV": 0.0, "states_at_fermi_level_per_eV_per_atom": 0.78, "unenhanced_sommerfeld_coefficient_mJ_per_K2_per_mol_of_atoms": 1.83, "density_g_per_cm3": 7.97, "volume_Å3_per_atom": 17.58, "magnetic_order": "antiferromagnetic", "kind_of_order_is_decided_in_this_method": true, "net_moment_μB_per_formula_unit": 0.0, "dimensions_of_bonding": 3, "is_polar": false, "nearest_neighbours_Å": {"Zr–Co": 2.82, "Zr–Mo": 2.85}, "neighbours": {"Zr": "4 Co at 2.82 Å, 4 Mo at 2.85 Å and 6 Zr (1 at 3.21, 4 at 3.29 and 1 at 3.30 Å)", "Mo": "8 Zr at 2.85 Å, 2 Co at 3.26 Å and 4 Mo at 3.29 Å", "Co": "8 Zr at 2.82 Å, 2 Mo at 3.26 Å and 4 Co at 3.29 Å"}, "lowest_mixture_of_other_formulas": [{"formula": "ZrCo", "space_group": "Pm-3m", "share_of_atoms": 0.5, "formation_energy_eV_per_atom": -0.318, "structure_is_from": "the Materials Project"}, {"formula": "ZrMo2", "space_group": "Fd-3m", "share_of_atoms": 0.375, "formation_energy_eV_per_atom": -0.13, "structure_is_from": "the Materials Project"}, {"formula": "Zr", "share_of_atoms": 0.125}], "energy_above_that_mixture_meV_per_atom": 92}, "structure": {"cell": {"a": 3.286, "c": 6.511}, "sites": [["Zr", "2g", 0, 0, 0.2537], ["Mo", "1c", 0.5, 0.5, 0], ["Co", "1d", 0.5, 0.5, 0.5]], "relaxed_in": "r²SCAN", "before_relaxation": {"source": "a calculated one from the Alexandria database", "space_group": "P4/mmm", "cell": {"a": 3.282, "c": 6.516}, "sites": [["Zr", "2g", 0, 0, 0.2573], ["Mo", "1c", 0.5, 0.5, 0], ["Co", "1d", 0.5, 0.5, 0.5]]}}, "run_times": {"relaxation_and_ground_state": ["The learned potential PET-OMat, first guess at the structure, which DFT may not use (4 atoms): 9 s on 4 vCPUs (AMD EPYC).", "r²SCAN single point, 9 runs: from 8 s (4 atoms, 128 k-points, spin-polarised) to 39 s (16 atoms, 144 k-points, spin-polarised, light settings) on 4 vCPUs (Intel Xeon), summing to 3.0 min.", "r²SCAN single point (8 atoms, 1,536 k-points, spin-polarised): 24 s on 16 vCPUs (Intel Xeon).", "r²SCAN relaxation (4 atoms, 512 k-points, spin-polarised, 5 steps): 19 s on 4 vCPUs (Intel Xeon).", "r²SCAN relaxation, 3 runs (spin-polarised): from 16 s (8 atoms, 256 k-points, 5 steps) to 31 s (4 atoms, 2,800 k-points, 5 steps) on 16 vCPUs (Intel Xeon), summing to 75 s.", "r²SCAN single point with band energies (8 atoms, 1,536 k-points, bands at 169 k-points, spin-polarised): 56 s on 16 vCPUs (Intel Xeon).", "Together these used 55 vCPU-minutes."]}}